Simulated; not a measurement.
{"formula": "Ba2Ag3GaAl4", "space_group": "P-4m2", "property": "orbital make-up of the electronic states", "method": {"name": "r²SCAN, with Löwdin's projections of the states", "program": "our DFT code", "known_error": "In our tests on 61 crystals, our DFT code and VASP agreed within 0.05 eV on a centre and 1 point on a share nine times in ten, but another choice of orbitals often changes a share by 10 to 60% of itself, and typically moves a centre by 0.1 eV, or by 0.3 for an early metal's d and 0.7 for a metal's p."}, "notes": ["Our DFT code projects the states on free atoms' orbitals, made orthogonal by Löwdin's method, and our own script averages over energy, so counts and shares are approximate.", "A shell's centre is the mean energy of the middle 80% of its filled states, over all its element's atoms, and its marks are the means around their 10% and 90% points. Its count includes its share of the bonds, so a formally empty shell has one too.", "Energies are from the Fermi level, and states are counted down to −12 eV, or −17 for Ba 5p, Ga 4s, Ga 4p and Al 3p. A shell may have gaps between its marks, so its centre is a mean and needn't be a level. Weight in a distant band can pull a mark far out, and the centre too.", "Densities of states are of both spins, and are converged to about 5%, except beside narrow peaks and in dips. Those at the Fermi level are averaged over about 0.1 eV, so beside a steep edge they take in its tail.", "The rest of the states lies in shells that aren't named, such as most elements' outer s, or in no orbital, as between the atoms. Most metals' empty p shells aren't projected on, so their neighbours' counts and shares take in part of that weight.", "The empty d shell of Ba is projected on for the shares, and not for the counts.", "The d shell of Ba is wide enough to take in part of the neighbours' states, so its weight at the Fermi level can be too high.", "These states are calculated without spin–orbit coupling, which would split Ba 5p."], "values": {"filled_shells": {"Ba 5p": {"electrons_per_atom": 6.0, "centre_eV": -13.36, "lower_mark_eV": -13.5, "upper_mark_eV": -12.5}, "Ag 4d": {"electrons_per_atom": 9.8, "centre_eV": -5.3, "lower_mark_eV": -5.9, "upper_mark_eV": -4.5}, "Ga 4s": {"electrons_per_atom": 1.2, "centre_eV": -6.32, "lower_mark_eV": -8.3, "upper_mark_eV": -2.5}, "Ga 4p": {"electrons_per_atom": 2.5, "centre_eV": -2.81, "lower_mark_eV": -6.6, "upper_mark_eV": -0.6}, "Al 3p": {"electrons_per_atom": 2.5, "centre_eV": -2.33, "lower_mark_eV": -6.8, "upper_mark_eV": -0.3}}, "states_at_the_fermi_level_per_eV_per_atom": 0.53, "mean_states_per_eV_per_atom_in_ranges_from_the_fermi_level": {"−1.5 to 0 eV": 0.49, "−0.3 to 0 eV": 0.59, "0 to 0.3 eV": 0.48, "0 to 1.5 eV": 0.37}, "shares_at_the_fermi_level_percent": {"Al 3p": 51, "Ba 5d": 27, "Ga 4p": 5, "Ag 4d": 4, "Ga 4s": 1, "the rest": 13}, "states_at_the_fermi_level_per_eV_per_atom_of_its_element": {"Ba 5d": 0.71, "Ag 4d": 0.068, "Ga 4s": 0.047, "Ga 4p": 0.29, "Al 3p": 0.68}}, "structure": {"cell": {"a": 4.569, "c": 11.243}, "sites": [["Ba", "2g", 0, 0.5, 0.2477], ["Ag", "1a", 0, 0, 0], ["Ag", "2g", 0, 0.5, 0.6267], ["Ga", "1b", 0.5, 0.5, 0], ["Al", "1c", 0.5, 0.5, 0.5], ["Al", "1d", 0, 0, 0.5], ["Al", "2g", 0, 0.5, 0.8744]], "relaxed_in": "r²SCAN", "starting_structure": "a calculated one from the Alexandria database"}, "ground_state": {"method": "r²SCAN", "program": "our DFT code", "energy_above_hull_meV_per_atom": 86, "magnetic_order": "none"}, "notes_on_the_results": {"notes": ["Within 1.5 eV of the Fermi level the density of states, per eV and atom and averaged over about 0.1 eV, is highest (0.65) at −0.45 eV. It stays above half of that from −1.83 to +0.97 eV, which reaches beyond those 1.5 eV. Within 1.5 eV of the Fermi level it is lowest (0.21) at the upper end of that range."]}, "run_times": {"this_property": ["Our DFT code, r²SCAN single point with density of states, 2 runs (10 atoms, 256 k-points, 1,350-point k-mesh for the density of states): 22 to 27 s each on 16 vCPUs (AMD EPYC).", "Of these, the runs added for the analysis of the shells (methods run: r²SCAN) used 5.9 vCPU-minutes.", "Of these, the runs added for the analysis of the Fermi level (methods run: r²SCAN) used 7.2 vCPU-minutes.", "A calculation may also rest on runs that weren't added for it."]}}